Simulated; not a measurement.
{"formula": "CaZrO3", "space_group": "R3c", "property": "vacancy", "of": {"defect": "O vacancy", "charge": 0}, "method": {"name": "r²SCAN supercell, relaxed in a fixed cell", "program": "dft", "known_error": "In 25 pure metals the vacancy's energy was 0.3 eV from the measured one on average and up to 1.1 eV off, and O's in twelve oxides 0.8 eV and up to 1.9; no alloy or metallic compound was checked, and of magnetic compounds only two oxides, whose O vacancies were 0.3 and 0.9 eV too high."}, "notes": ["It is in a supercell of 80 atoms that repeats every 11.3 Å.", "In the compound the chemical potential of O is at most its element's, and wherever it is lower, the vacancy costs less by as much.", "Only the neutral defect was calculated, though in a crystal with a gap a charged one may cost less.", "The remaining notes are on the crystal's structure and ground state.", "The gap in r²SCAN is typically 20 to 30% too narrow, by our tests."], "values": {"formation_energy_with_its_atom_put_in_its_element_eV": 7.09, "the_same_with_no_atom_moved_eV": 7.14, "element_as": "O₂ molecules", "change_of_net_moment_muB": 0.0}, "structure": {"cell": {"a": 5.653, "c": 14.361}, "sites": [["Ca", "6a", 0, 0, 0], ["Zr", "6a", 0, 0, 0.2253], ["O", "18b", 0.075, 0.3481, 0.2942]], "relaxed_in": "r²SCAN", "starting_structure": "a calculated one from the Open Quantum Materials Database"}, "ground_state": {"method": "r²SCAN", "program": "dft", "energy_above_hull_meV_per_atom": 12, "magnetic_order": "none"}, "notes_on_the_results": {"notes": ["Relaxing moves the nearest atoms: 2 Zr by 0.02 Å outwards on average; 1 Ca by 0.03 Å outwards.", "The crystal's gap in r²SCAN is 4.98 eV, and the vacancy leaves 2.0 electrons in it, about 3.5 eV above the valence band.", "A learned potential (PET-OMat) gave DFT its first guess, and found no other low minimum by pushing the atoms around this vacancy.", "The remaining notes are on the crystal's structure and ground state.", "The crystal lies 12 meV per atom above another structure of this formula, a measured one (COD 1532747) in space group Pnma."]}, "run_times": {"this_property": ["The learned potential PET-OMat, relaxations of a supercell with a vacancy (79 atoms, 1 defect position): 41 s on 16 vCPUs (AMD EPYC).", "r²SCAN relaxation in a fixed cell, 2 runs (9 k-points): 45 s (80 atoms, 5 steps) and 71 s (79 atoms, 6 steps) on 16 vCPUs (Intel Xeon).", "r²SCAN single point, 4 runs (79 atoms): from 38 s (9 k-points) to 2.0 min (9 k-points, spin-polarised) on 16 vCPUs (Intel Xeon), summing to 4.5 min.", "r²SCAN single point, 2 runs (10 atoms): 7 s (72 k-points) and 8 s (128 k-points) on 4 vCPUs (Intel Xeon).", "Together these used 1.9 vCPU-hours.", "Its runs, timed or not, include those on the perfect crystal, but not any shared ones behind its element's energy."]}}